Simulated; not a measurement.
{"material": "amorphous Hf₆₀Al₂₅Sc₁₅ oxynitride with 50% N", "nominal_atomic_percent": {"Al": 10.25, "Hf": 24.59, "N": 29.51, "O": 29.51, "Sc": 6.15}, "how_its_cells_were_made": "The learned potential PET-MAD-S 1.6 cooled 6 melts of about 100 atoms (starting temperature 4200 to 4500 K) at 93 to 290 K/ps, with its pressure corrected to DFT's, to 45% of their starting temperature, and then to 300 K in a few ps. VASP, in r²SCAN+rVV10 without spin, then relaxed each glass's atoms and volume at 0 K. Springs kept the hot anions from pairing. So fast a quench leaves more disorder than a real glass has, and the composition may really crystallise or unmix.", "cells": 6, "density": {"method": "The volume that VASP's r²SCAN+rVV10 gave after the learned potential's quench.", "known_error": "It was 4% from the measured density (root mean square) in 45 oxide glasses and dense films.", "g_per_cm3": 7.73}, "thermal_conductivity": {"method": "Calculated by the harmonic theory of Allen and Feldman, in r²SCAN+rVV10 without spin, by our plane-wave PAW DFT code. That relaxed each cell's atoms again at its volume, to 0.003 eV/Å, and found its force constants by perturbation theory, at 500 eV and Γ. They were interpolated to 4×4×4 wavevectors, with the long-ranged forces of the Born charges. A mode's diffusivity sums its couplings to the others by the heat flux, and we gave that sum's delta function a Gaussian's standard deviation of 1.2 to 1.3 meV, which is four spacings of the lower half of the modes. The modes have Bose–Einstein statistics, and the structure is frozen at every temperature. Anharmonicity, the long free paths of sound waves, any electrons' heat and a film's interfaces are left out.", "known_error": "It usually reads low, and it failed its check on films. For about 55 bulk oxide glasses at room temperature, it gave a median 0.8 of the measured value, and 0.65 to 1.1 for eight in ten. About a quarter of those were measured as diffusivities, which we multiplied by our own heat capacities. For 19 oxide and nitride films the median was 0.8 too, but that range was 0.5 to 1.6, and it predicted the changes between one laboratory's films no better than assuming none. In–Zn and In–Ga–Zn oxides read 0.45 to 0.75, and no oxide of Hf or Zr could be checked. Other temperatures are nearly unchecked, and the cold values can be much lower still, as Si₃N₄'s was at 100 K.", "numerical_tests": "In tests on three to fourteen oxide cells each, other k-points, a higher cutoff or HSE06 moved the value at 300 K by under 2%. Twice the atoms moved Al₂O₃'s by 2%, and SiO₂'s by −1 ± 8%. VASP's force constants, with our own sum, agreed within 3% in two cells.", "at_300_k_w_per_m_k": 0.795, "its_standard_error_over_the_cells": 0.01, "by_cell_at_300_k_w_per_m_k": {"1": 0.82, "2": 0.789, "3": 0.757, "4": 0.832, "5": 0.763, "6": 0.81}, "thermal_diffusivity_at_300_k_mm2_per_s": 0.329, "by_temperature_w_per_m_k": {"100 K": 0.37, "150 K": 0.519, "200 K": 0.639, "250 K": 0.729, "300 K": 0.795, "400 K": 0.88, "500 K": 0.929, "600 K": 0.958}}, "minimum_thermal_conductivity": {"method": "Cahill and Pohl's formula, for comparison, with the speeds of sound from Voigt's averages of VASP's r²SCAN+rVV10 elastic constants. For those a learned potential proposed how the ions follow a strain.", "known_error": "For about 75 oxides and nitrides, the value at 300 K was a median 1.0 times the measured one, and 0.7 to 1.6 for eight in ten. Such cells' Young's moduli average about a fifth under the measured ones, so the speeds are probably a tenth low.", "longitudinal_and_transverse_speeds_km_per_s": [5.29, 2.78], "at_300_k_w_per_m_k": 0.99, "at_high_temperature_w_per_m_k": 1.1}, "thermodynamics": {"method": "Our harmonic sums over the same r²SCAN+rVV10 modes of our DFT code, at constant volume.", "known_error": "They weren't checked against measurements. They leave out anharmonicity, expansion, the glass transition and the configurational entropy.", "heat_capacity_j_per_g_k": {"100 K": 0.124, "150 K": 0.188, "200 K": 0.241, "250 K": 0.282, "300 K": 0.313, "400 K": 0.353, "500 K": 0.377, "600 K": 0.391}, "vibrational_entropy_at_300_k_j_per_k_and_mole_of_atoms": 18.7, "zero_point_energy_mev_per_atom": 73.2}, "vibrations": {"method": "Our sums over the same harmonic r²SCAN+rVV10 modes and Allen–Feldman diffusivities of our DFT code, with the cells pooled. A participation ratio is 1 where all atoms share a mode's energy equally.", "known_error": "They weren't checked against measurements. In four cells of various glasses, VASP's wavenumbers agreed within about 5 cm⁻¹ (root mean square). So small a cell describes the lowest band poorly, and overstates a localised mode's participation ratio.", "columns": ["per cent of the modes", "their mean diffusivity in mm²/s", "per cent of the conductivity at 300 K", "their mean participation ratio at Γ", "per cent of the infrared intensity at Γ, by the Born charges of every cell"], "by_wavenumber_per_cm": {"0 to 50": [1.4, 0.925, 5.5, 0.14, 0.2], "50 to 100": [7.2, 0.483, 14.4, 0.2, 0.8], "100 to 150": [9.7, 0.357, 14.0, 0.22, 1.3], "150 to 200": [8.0, 0.315, 9.9, 0.29, 2.6], "200 to 250": [7.1, 0.278, 7.5, 0.32, 4.0], "250 to 300": [6.6, 0.276, 6.6, 0.33, 7.1], "300 to 350": [6.5, 0.287, 6.4, 0.32, 8.9], "350 to 400": [6.6, 0.305, 6.5, 0.35, 11.8], "400 to 450": [7.1, 0.321, 6.8, 0.33, 11.7], "450 to 500": [6.8, 0.304, 5.7, 0.33, 11.1], "500 to 550": [6.3, 0.287, 4.6, 0.31, 9.8], "550 to 600": [5.7, 0.275, 3.6, 0.28, 9.3], "600 to 650": [4.7, 0.288, 2.8, 0.27, 6.5], "650 to 700": [4.3, 0.279, 2.2, 0.27, 4.8], "700 to 750": [3.9, 0.253, 1.6, 0.22, 2.9], "750 to 800": [3.6, 0.234, 1.2, 0.17, 3.0], "800 to 850": [2.8, 0.183, 0.7, 0.13, 2.2], "850 to 900": [1.4, 0.127, 0.2, 0.06, 1.4], "900 to 950": [0.5, 0.052, 0.0, 0.03, 0.5], "950 to 1000": [0.1, 0.017, 0.0, 0.02, 0.1]}}, "dielectric_response": {"method": "Perturbation theory in r²SCAN+rVV10 by our DFT code, on a shifted 2×2×2 mesh, with the ions' part from the harmonic modes at Γ. One soft mode can dominate that part in a cell, so these are medians over every cell.", "known_error": "These weren't themselves checked against measurements. In 356 oxide cells both constants were a median 2% above those of a method in VASP, whose static constant erred by about 25% against measured oxides. That one was 1.6 to 1.8 times too high for five of nine films with much La or Zr, and only 0.4 to 0.6 of the four highest measured constants, those of Nb₂O₅, SrTa₂O₆, LaLuO₃ and a bismuth borate.", "electronic_dielectric_constant": 5.41, "static_dielectric_constant": 22.8, "mean_born_charges_e": {"Al": 2.86, "Hf": 4.72, "N": -3.12, "O": -2.57, "Sc": 3.71}}, "notes_on_the_results": {"remarks": ["1 of the 6 melts showed Bragg peaks at first, and ended amorphous only when cooled again, faster."]}, "run_times": ["r²SCAN+rVV10 relaxation, perturbation theory with a field and Allen–Feldman sums in our DFT code, 6 runs (100 atoms): 687 to 875 s each on 16 vCPUs (AMD EPYC, Intel Xeon)."]}